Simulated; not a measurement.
{"formula": "CaLa2Ni2", "space_group": "Cmmm", "property": "relaxed structure and formation energy", "method": {"name": "r²SCAN", "program": "dft", "known_error": "On alloys and other crystals with few anions or none in our tests, it missed measured formation enthalpies by 0.05 eV per atom and volumes by 1.5% on average. Its competing phases and elements may have used any of our builds. Put on one zero, their energies agreed within 0.13 meV per atom in nine of ten, but about one magnetic run in fifty ended in another state."}, "notes": ["A learned potential took the relaxation's first steps, and DFT finished it. No distortion of lower symmetry was looked for, except any that an order of spins or orbitals brings, so the crystal may be unstable against one.", "The hull is built from a list of measured and predicted phases of these elements, in the same method. Most of those were relaxed by a learned potential and then loosely by DFT, which in a few left the potential's cell as it was.", "In our tests the cohesive energies of 22 transition metals missed by 0.4 eV per atom on average, and a compound carries its elements' errors in proportion.", "The states at the Fermi level are averaged over about 0.1 eV.", "The formation energy is relative to fcc Ca, double hcp La and ferromagnetic fcc Ni."], "values": {"formation_energy_eV_per_atom": -0.208, "energy_above_hull_meV_per_atom": 3, "cohesive_energy_eV_per_atom": 4.06, "band_gap_eV": 0.0, "states_at_fermi_level_per_eV_per_atom": 0.86, "unenhanced_sommerfeld_coefficient_mJ_per_K2_per_mol_of_atoms": 2.03, "density_g_per_cm3": 5.41, "volume_Å3_per_atom": 26.71, "magnetic_order": "none", "dimensions_of_bonding": 3, "is_polar": false, "nearest_neighbours_Å": {"Ni–Ni": 2.67, "La–Ni": 2.92, "Ca–Ni": 3.32}, "neighbours": {"Ca": "2 Ni at 3.32 Å (180° apart), 4 Ca (2 at 3.84 and 2 at 4.19 Å) and 8 La at 3.90 Å", "La": "6 Ni (4 at 2.92 and 2 at 3.01 Å), 4 La (2 at 3.64 and 2 at 3.84 Å) and 4 Ca at 3.90 Å", "Ni": "2 Ni at 2.67 Å, 6 La (4 at 2.92 and 2 at 3.01 Å) and 1 Ca at 3.32 Å"}, "lowest_mixture_of_other_formulas": [{"formula": "LaNi", "space_group": "Cmcm", "share_of_atoms": 0.8, "formation_energy_eV_per_atom": -0.264, "structure_is_from": "the Materials Project"}, {"formula": "Ca", "share_of_atoms": 0.2}], "energy_above_that_mixture_meV_per_atom": 3}, "structure": {"cell": {"a": 4.186, "b": 16.605, "c": 3.843}, "sites": [["Ca", "2a", 0, 0, 0], ["La", "4j", 0, 0.3395, 0.5], ["Ni", "4i", 0, 0.1999, 0]], "relaxed_in": "r²SCAN", "before_relaxation": {"source": "a calculated one from the Alexandria database", "space_group": "Cmmm", "cell": {"a": 4.237, "b": 16.327, "c": 3.87}, "sites": [["Ca", "2a", 0, 0, 0], ["La", "4j", 0, 0.3408, 0.5], ["Ni", "4i", 0, 0.1987, 0]]}}, "notes_on_the_results": {"notes": ["Learned potentials relaxed some other structures of this formula and put them higher, and DFT didn't calculate them. The nearest is in space group P4/mbm, and is estimated to lie about 70 meV per atom higher.", "The relaxed crystal is itself among the listed phases, one from Alexandria.", "No lower state came from starting with parallel or opposed spins."]}, "run_times": {"relaxation_and_ground_state": ["The learned potential PET-OMat, first guess at the structure, which DFT may not use (5 atoms): 9 s on 4 vCPUs (Intel Xeon).", "r²SCAN single point, 17 runs: from 8 s (5 atoms, 280 k-points, light settings) to 38 s (10 atoms, 160 k-points, spin-polarised, light settings) on 4 vCPUs, summing to 6.2 min.", "r²SCAN single point (10 atoms, 168 k-points, spin-polarised, light settings): 12 s on 16 vCPUs (AMD EPYC).", "r²SCAN relaxation (5 atoms, 270 k-points, 8 steps): 27 s on 4 vCPUs (Intel Xeon).", "r²SCAN relaxation (5 atoms, 630 k-points, 5 steps): 15 s on 16 vCPUs (AMD EPYC).", "r²SCAN single point with band energies (5 atoms, 320 k-points, bands at 286 k-points): 21 s on 4 vCPUs (AMD EPYC).", "Together these used 36 vCPU-minutes."]}}